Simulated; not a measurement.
{"material": "amorphous SiO₂/largely crystalline HfO₂ with an oxide layer of 75% Ba and 25% La", "family": "dipole layers between amorphous silica and largely crystalline hafnia", "design": {"dopant": "Ba", "codopant": "La", "share": 25}, "added_cations_1e14_per_cm2": {"Ba": 5.44, "La": 1.81}, "method": "Learned potentials made this structure. NEP89 quenched the two films, and PET-MAD relaxed them, and then, with every mass set to 25 u, melted the middle of the stack at 5000 K, held it at 3200 K for 4.5 ps, cooled it to 1400 K in 9 ps and then to 100 K, and relaxed it. r²SCAN at 500 eV (PAW, Γ point, dipole correction) then relaxed it for up to 12 steps, towards 0.12 eV/Å. Atoms tagged 0 stayed where the potentials put them, and those tagged 2 moved as one body. The undoped stacks' and crystalline oxides' values were calculated beforehand in the DFT code, with the same PAW files. A threshold shift is the vacuum step of a blank, which is the same stack with a layer of HfO₂, less this stack's.", "check_against_measurements": "This method missed its check: for six elements, differences between mean shifts were 0.32 V off, where 0.25 was allowed and predicting no change gives 0.44. That supports a large change's direction, and not its size. The other quantities are unchecked. No measured shift was compared for Ba.", "limits": "There is no silicon channel, gate metal or fixed charge, and the layer was put at the interface by hand. The potentials have no explicit long-range electrostatics. PET-MAD's energies favour large dipoles more than r²SCAN's do, so it probably exaggerates differences between layers. The slab's free faces can set its gap. The melt's height is fixed by an assumed volume for each oxide, which the added thickness mostly repeats.", "note": "This is one small glass. Its step scatters from glass to glass by 0.6 to 1.2 V, depending on the layer, so only the mean of many is a prediction. A state's shares are as the DFT code divides it among the atoms, and another division would give other shares.", "zero_of_the_shifts": "The blank only adds HfO₂ to HfO₂, which should shift nothing, yet its vacuum step lies 0.26 ± 0.05 V from that of the stack with no layer, for an unknown cause. So the zero of these shifts is unsure by about that much, and those from the blank were mostly more negative than the measured ones.", "threshold_shift_of_all_cells_V": {"mean": -1.266, "standard_error": 0.076, "cells": 128, "mean_from_the_stack_with_no_layer": -1.001}, "r2SCAN": {"vacuum_step_hafnia_less_silica_eV": -1.11, "slab_gap_eV": 3.928, "highest_filled_state_shares": {"O": 0.95, "Si": 0.0, "Hf": 0.05, "Ba": 0.0, "La": 0.0}, "lowest_empty_state_shares": {"O": 0.53, "Si": 0.01, "Hf": 0.38, "Ba": 0.06, "La": 0.01}, "threshold_shift_V": 0.008, "largest_force_left_eV_per_angstrom": 0.116, "dopants": {"Ba": {"effective_coordination_number": 6.46, "oxygen_bond_angstrom": 2.713, "share_of_its_oxygens_on_Si": 0.6, "share_of_its_oxygens_on_Hf": 0.53}, "La": {"effective_coordination_number": 6.36, "oxygen_bond_angstrom": 2.461, "share_of_its_oxygens_on_Si": 0.17, "share_of_its_oxygens_on_Hf": 0.83}}, "Si_O_Si_bridges": 42, "oxygens_on_one_Si": 12, "O_O_bonds": 0}, "structure_from_the_learned_potentials": {"cell_angstrom": [10.5, 10.5, 29.0], "elements": "O Si O Si O O Si Si O Si O Si O O O O Si O O O O Si Si O O O Si O O O O O Si O O O O Si O O O O Si O O Si Si Si O O O Si O O Si O O O O O O Si Si O O O O O Si Si Si Si O O O O O Hf O Hf O Hf O O O O Hf O O O Hf O O O Hf Hf O O O O O Hf O O O Hf O O O O O Hf Hf Hf Hf Hf Hf O O Hf O O O O Hf Hf O Hf O O Hf O Hf O O O O Hf Hf Hf O O O O O Ba La La Ba O Ba O O Ba O O Ba O O Ba O", "tags": "11000111100000111010100001100110101010001001010000001100100111111111110012121112111122121221121111122122122212211212212221221212222211112212121111111111111111111", "positions_angstrom": [[7.959, 9.03, 13.907], [6.926, 2.754, 10.884], [5.775, 4.204, 5.332], [0.482, 7.724, 5.975], [7.397, 4.171, 7.342], [2.746, 3.812, 9.804], [5.786, 10.449, 10.883], [6.48, 9.635, 13.834], [4.398, 3.234, 14.784], [7.151, 4.893, 5.895], [1.87, 5.605, 8.21], [2.647, 4.184, 8.221], [4.549, 8.046, 6.233], [10.038, 4.964, 7.206], [6.712, 2.526, 9.335], [5.91, 3.826, 11.511], [6.498, 6.461, 9.55], [0.224, 9.252, 5.431], [7.587, 7.674, 9.521], [6.677, 8.81, 7.346], [5.38, 8.791, 14.688], [1.114, 0.074, 5.883], [10.056, 5.0, 5.575], [2.691, 8.866, 8.136], [0.391, 0.531, 7.251], [2.717, 8.191, 10.739], [2.515, 4.058, 11.425], [0.072, 7.45, 7.55], [1.223, 1.496, 5.102], [10.03, 5.574, 9.637], [2.478, 0.149, 13.167], [8.544, 4.627, 5.071], [2.895, 9.414, 9.734], [0.797, 4.043, 5.095], [6.381, 1.357, 11.501], [3.434, 2.932, 5.386], [6.872, 10.098, 9.733], [5.918, 7.465, 6.864], [4.088, 4.281, 7.485], [10.306, 6.548, 5.093], [3.651, 5.165, 11.945], [8.363, 1.619, 7.436], [0.286, 5.98, 8.231], [9.868, 1.057, 9.599], [2.669, 10.062, 5.936], [5.713, 4.125, 14.73], [9.507, 0.617, 8.059], [7.537, 9.067, 8.691], [5.611, 6.534, 8.156], [2.092, 7.518, 5.923], [8.942, 9.605, 8.164], [4.738, 3.371, 6.289], [8.475, 3.337, 11.048], [10.196, 9.679, 11.594], [7.131, 2.637, 7.826], [1.788, 3.089, 7.348], [8.834, 5.721, 11.958], [5.706, 2.26, 7.059], [6.842, 6.506, 5.927], [7.106, 3.276, 14.575], [4.341, 10.201, 10.147], [0.324, 0.405, 10.765], [5.264, 5.201, 11.978], [5.657, 6.436, 10.966], [5.694, 5.373, 13.564], [1.723, 0.034, 10.001], [5.801, 9.594, 12.295], [0.528, 1.529, 11.998], [1.896, 1.634, 12.942], [8.75, 4.953, 10.584], [1.808, 2.898, 5.711], [3.081, 8.616, 6.571], [7.452, 3.237, 17.188], [2.108, 9.14, 23.925], [9.403, 1.332, 15.412], [5.608, 9.138, 23.921], [7.598, 8.407, 18.622], [0.556, 6.716, 19.821], [7.443, 5.702, 18.125], [3.859, 2.741, 23.487], [1.13, 4.638, 11.937], [3.72, 1.387, 19.317], [8.698, 0.228, 20.141], [0.41, 7.641, 14.16], [3.861, 4.21, 22.096], [7.36, 4.209, 22.105], [5.912, 4.368, 18.142], [2.117, 6.697, 23.87], [9.274, 5.571, 15.847], [0.358, 4.213, 22.109], [7.357, 2.736, 23.492], [5.654, 4.98, 16.138], [2.626, 1.96, 17.654], [9.107, 6.696, 23.877], [3.802, 6.364, 19.807], [9.228, 4.462, 17.765], [7.337, 0.513, 17.814], [0.07, 0.593, 17.973], [4.294, 10.396, 17.931], [2.112, 3.889, 23.917], [7.362, 1.484, 21.906], [5.91, 9.6, 18.756], [3.866, 6.739, 21.911], [0.35, 1.487, 21.911], [2.073, 5.37, 20.323], [5.611, 5.328, 22.393], [0.356, 9.459, 22.111], [7.361, 6.737, 21.914], [10.458, 8.541, 19.245], [3.856, 9.458, 22.105], [9.106, 3.888, 23.925], [7.583, 1.73, 15.89], [0.831, 1.613, 16.475], [3.859, 7.99, 23.498], [0.115, 7.109, 16.08], [0.358, 7.992, 23.505], [9.108, 5.329, 22.401], [5.652, 0.3, 20.231], [5.609, 1.445, 23.857], [7.358, 7.989, 23.501], [3.857, 1.484, 21.905], [8.701, 3.266, 19.404], [7.36, 9.456, 22.107], [5.609, 6.694, 23.871], [7.306, 6.782, 19.82], [0.356, 2.741, 23.495], [1.495, 10.323, 15.8], [5.609, 0.072, 22.388], [0.36, 6.739, 21.919], [9.106, 9.14, 23.929], [2.106, 0.076, 22.394], [5.605, 3.887, 23.918], [7.5, 1.814, 19.779], [1.45, 2.263, 14.415], [5.585, 2.631, 19.156], [2.428, 0.222, 20.087], [2.106, 1.449, 23.862], [9.106, 0.076, 22.395], [9.189, 9.767, 18.397], [2.111, 5.329, 22.395], [5.788, 5.402, 20.185], [9.104, 1.446, 23.868], [2.008, 7.297, 16.526], [0.129, 5.92, 18.038], [5.279, 7.845, 19.44], [0.377, 7.21, 11.517], [10.207, 9.851, 14.04], [1.979, 9.351, 17.963], [2.658, 4.658, 16.264], [0.129, 3.454, 16.826], [3.409, 8.153, 13.16], [2.408, 7.681, 19.427], [4.047, 5.098, 18.272], [7.176, 7.087, 15.657], [9.566, 8.705, 16.56], [2.898, 2.637, 12.147], [9.719, 3.911, 13.634], [6.508, 0.592, 14.616], [7.447, 5.171, 9.647], [3.945, 0.8, 15.27], [9.105, 5.969, 20.251]]}, "structure_after_r2SCAN": {"cell_angstrom": [10.5, 10.5, 29.0], "elements": "O Si O Si O O Si Si O Si O Si O O O O Si O O O O Si Si O O O Si O O O O O Si O O O O Si O O O O Si O O Si Si Si O O O Si O O Si O O O O O O Si Si O O O O O Si Si Si Si O O O O O Hf O Hf O Hf O O O O Hf O O O Hf O O O Hf Hf O O O O O Hf O O O Hf O O O O O Hf Hf Hf Hf Hf Hf O O Hf O O O O Hf Hf O Hf O O Hf O Hf O O O O Hf Hf Hf O O O O O Ba La La Ba O Ba O O Ba O O Ba O O Ba O", "tags": "11000111100000111010100001100110101010001001010000001100100111111111110012121112111122121221121111122122122212211212212221221212222211112212121111111111111111111", "positions_angstrom": [[8.135, 9.049, 13.6], [6.924, 2.79, 10.878], [5.775, 4.204, 5.332], [0.482, 7.724, 5.975], [7.397, 4.171, 7.342], [2.839, 3.847, 9.774], [5.798, 10.488, 10.844], [6.661, 9.658, 13.693], [4.585, 3.355, 14.487], [7.151, 4.893, 5.895], [1.87, 5.605, 8.21], [2.647, 4.184, 8.221], [4.549, 8.046, 6.233], [10.038, 4.964, 7.206], [6.739, 2.524, 9.332], [5.858, 3.865, 11.408], [6.54, 6.473, 9.507], [0.224, 9.252, 5.431], [7.639, 7.667, 9.481], [6.677, 8.81, 7.346], [5.639, 8.848, 14.664], [1.114, 0.074, 5.883], [10.056, 5.0, 5.575], [2.691, 8.866, 8.136], [0.391, 0.531, 7.251], [2.772, 8.284, 10.758], [2.62, 4.133, 11.368], [0.072, 7.45, 7.55], [1.223, 1.496, 5.102], [10.034, 5.541, 9.618], [2.62, 0.198, 12.912], [8.544, 4.627, 5.071], [2.943, 9.465, 9.711], [0.797, 4.043, 5.095], [6.381, 1.392, 11.489], [3.434, 2.932, 5.386], [6.908, 10.111, 9.731], [5.918, 7.465, 6.864], [4.088, 4.281, 7.485], [10.306, 6.548, 5.093], [3.699, 5.266, 11.927], [8.363, 1.619, 7.436], [0.286, 5.98, 8.231], [9.888, 1.138, 9.555], [2.669, 10.062, 5.936], [5.929, 4.187, 14.48], [9.507, 0.617, 8.059], [7.537, 9.067, 8.691], [5.611, 6.534, 8.156], [2.092, 7.518, 5.923], [8.942, 9.605, 8.164], [4.738, 3.371, 6.289], [8.47, 3.369, 11.062], [10.27, 9.749, 11.448], [7.131, 2.637, 7.826], [1.788, 3.089, 7.348], [8.876, 5.774, 11.942], [5.706, 2.26, 7.059], [6.842, 6.506, 5.927], [7.302, 3.334, 14.289], [4.382, 10.273, 10.061], [0.404, 0.482, 10.652], [5.309, 5.282, 11.878], [5.677, 6.513, 10.885], [5.874, 5.492, 13.399], [1.786, 0.119, 9.882], [5.817, 9.623, 12.24], [0.644, 1.604, 11.87], [2.058, 1.682, 12.738], [8.763, 4.976, 10.591], [1.808, 2.898, 5.711], [3.081, 8.616, 6.571], [7.833, 3.336, 16.909], [2.519, 9.248, 23.487], [9.683, 1.446, 15.156], [6.019, 9.246, 23.483], [7.99, 8.536, 18.259], [0.976, 6.812, 19.404], [7.804, 5.827, 17.716], [4.27, 2.848, 23.049], [1.216, 4.682, 11.839], [4.116, 1.509, 18.946], [9.118, 0.324, 19.75], [0.656, 7.752, 13.844], [4.272, 4.318, 21.658], [7.771, 4.317, 21.667], [6.279, 4.461, 17.84], [2.528, 6.805, 23.431], [9.65, 5.672, 15.544], [0.768, 4.321, 21.67], [7.768, 2.844, 23.053], [5.942, 5.01, 15.888], [2.965, 2.098, 17.325], [9.518, 6.804, 23.438], [4.199, 6.468, 19.394], [9.597, 4.607, 17.526], [7.722, 0.616, 17.452], [0.48, 0.672, 17.687], [4.657, 10.567, 17.509], [2.522, 3.997, 23.479], [7.773, 1.592, 21.467], [6.262, 9.688, 18.27], [4.277, 6.846, 21.472], [0.761, 1.595, 21.472], [2.473, 5.466, 19.908], [6.022, 5.435, 21.955], [0.766, 9.566, 21.673], [7.772, 6.844, 21.476], [10.847, 8.611, 18.814], [4.268, 9.566, 21.666], [9.517, 3.995, 23.487], [7.87, 1.816, 15.625], [1.176, 1.741, 16.212], [4.27, 8.097, 23.059], [0.458, 7.219, 15.748], [0.769, 8.1, 23.066], [9.519, 5.436, 21.962], [6.051, 0.33, 19.793], [6.02, 1.552, 23.419], [7.769, 8.096, 23.063], [4.268, 1.591, 21.467], [9.105, 3.356, 19.109], [7.771, 9.564, 21.668], [6.02, 6.802, 23.432], [7.698, 6.907, 19.389], [0.767, 2.848, 23.057], [1.824, 10.438, 15.507], [6.02, 0.18, 21.95], [0.771, 6.847, 21.481], [9.517, 9.247, 23.491], [2.517, 0.183, 21.956], [6.016, 3.994, 23.479], [7.896, 1.89, 19.368], [1.69, 2.353, 14.198], [5.96, 2.711, 18.824], [2.832, 0.319, 19.691], [2.517, 1.556, 23.423], [9.517, 0.184, 21.956], [9.578, 9.855, 18.018], [2.522, 5.437, 21.957], [6.19, 5.519, 19.783], [9.515, 1.553, 23.43], [2.402, 7.403, 15.99], [0.614, 5.995, 17.624], [5.663, 7.916, 18.935], [0.445, 7.284, 11.333], [10.379, 9.959, 13.831], [2.377, 9.5, 17.596], [2.904, 4.747, 16.029], [0.424, 3.546, 16.553], [3.452, 8.183, 13.272], [2.794, 7.741, 18.95], [4.392, 5.122, 17.959], [7.501, 7.018, 15.174], [9.895, 8.835, 16.154], [3.065, 2.692, 11.991], [9.941, 3.922, 13.514], [6.788, 0.638, 14.408], [7.469, 5.177, 9.637], [4.225, 0.936, 14.9], [9.509, 6.018, 19.763]]}, "run_times": ["melt and quench of 2 cells with the learned potential PET-MAD, 64 runs (161 atoms): 2,527 to 5,559 s each on 4 vCPUs (AMD EPYC, Intel Xeon).", "r²SCAN relaxation, 128 runs (161 atoms): 138 to 1,475 s each on 16 vCPUs (AMD EPYC, Intel Xeon).", "HSE06 single point, 4 runs (161 atoms): 414 to 770 s each on 16 vCPUs (AMD EPYC, Intel Xeon)."]}